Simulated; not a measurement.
{"conductor": "RuAl (CsCl type)", "boundary": "Σ5 (310)[001] symmetric tilt boundary", "disorientation_deg": 36.9, "guest": "B as an interstitial", "series": ["The resistance that guests add to the Σ5 (310)[001] symmetric tilt boundary of RuAl (CsCl type)", "The resistance that B adds to conductors' grain boundaries"], "method": "Landauer transmission at zero bias between two semi-infinite perfect crystals, from plane-wave PAW DFT in our DFT code, in r²SCAN, PBEsol and LAK (the meta-GGA of Lebeda, Aschebrock and Kümmel), all on one structure. The junction's potential comes from a slab of 103 atoms, with about 15 Å or more of each crystal, k-points that span 38 Å or more, a Gaussian smearing of 0.1 eV and no search for lower electronic states. Each crystal's potential comes from a bulk run of its own. The plane waves fade out smoothly around 450 eV in r²SCAN, 360 eV in PBEsol and 570 eV in LAK. The conductance per area, G, is averaged over the electrons' energies at 300 K, with the atoms at rest, and is summed over 561 inequivalent k-points in r²SCAN, which the program refined. With G₁ and G₂ the perfect crystals' ballistic conductances, the specific resistance is 1/G − (1/G₁ + 1/G₂)/2, a formula that takes the arriving electrons' directions to be randomised. 1 fΩ m² is 10⁻¹⁵ Ω m². Those sizes and methods are of the cell with 3.55 guests per nm². The clean boundary has the same cutoffs, in its own repeat.", "structure_found_by": "The clean boundary is flat, ordered and at 0 K. 759 trials on interatomic potentials, ranked by the learned potential PET-MAD, proposed its forms, at the crystal's own composition. r²SCAN relaxed the best in a periodic bicrystal, whose boundaries are about 13 Å apart, and this is the lowest that ended soundly, or the simplest that ties with it. It was then set between two perfect crystals at r²SCAN's lattice, which were held at the offset of that bicrystal's grains, and r²SCAN relaxed the 18 Å between them again, in a slab with about 7 Å or more of each. At 1.18 guests per nm², a learned potential proposed the guest's sites, r²SCAN relaxed 7 of them, and the lowest sound one was taken. Each denser cell starts from that site in a smaller repeat, with no new search, so it needn't be the lowest form at its coverage, and whether it would form wasn't calculated. Every cell was relaxed as a bicrystal with guests at one of its two boundaries, whose grains could part and slide, and then between perfect crystals as the clean one was. The guests are an ordered array, and not a random one. The dilute guest had no moment over 0.1 μB, so no cell has spin.", "tests": "On 15 ordered grain boundaries in 11 conductors, 25 Å of each crystal in the slab changed the resistance by at most 0.5%. Relaxing a region about 10 Å thicker around each of those boundaries changed its resistance by at most 2%. As a second code, SIESTA with TBtrans repeated 200 of our smaller ordered boundaries in PBEsol, on the same structures and by the same formula. Of those, 95 had a guest, and 183 were drawn at random. It gave no result on 2 more. Our DFT code's whole resistance differed from SIESTA's by a median 1.3%, and by at most 20%. In seven null tests, in which the guest was the host's own atom in a shaken supercell, the resistance came within 1.5% of the clean boundary's, and our margin for a real change is twice that. Without the refined run, what the guests add in the main method moved by a median 0.2% of the clean boundary's resistance, and by at most 3%, in 51 cells of 19 cases. A null test at copper's coherent twin was then 3.6% off, so without that run the margin is 7% at a boundary that reflects under a tenth.", "lab_check": "We found no usable measurement of what a known amount of an impurity adds to a boundary's resistance. On elemental metals' clean boundaries this method missed its lab check, as in earlier studies, since real polycrystals resisted up to several times as much.", "doubts": ["Some of these results are doubtful; see the notes after them."], "the_dilute_site": {"about": "In r²SCAN, PBEsol and RPBE, on r²SCAN's structures, scaled to each method's lattice, at a fixed length and at 0 K. A negative energy favours the boundary over the guest's lowest such site in the bulk. In 20 tests, twice the area moved such an energy by about 0.04 eV on average (3 to 6% of the mean size), and by 0.2 eV at most. The lab check above isn't of these energies.", "sort": "an added atom", "distance_from_the_boundary's_plane_A": 0.21, "segregation_energy_eV": {"r²SCAN": -1.36, "PBEsol": -1.39, "RPBE": -1.27}}, "by_coverage": [{"guests_per_nm2": 1.18, "guests'_spacing_along_their_rows_and_between_those_A": [8.9, 9.5], "doubts": ["Some of these results are doubtful; see the notes after them."], "results": {"r²SCAN": {"specific_resistance_fOhm_m2": 2.07, "conductance_per_fOhm_m2": 0.3528, "perfect_crystal's_ballistic_conductance_per_fOhm_m2": 1.31, "percent_of_channels_reflected": 73.0, "program's_estimate_of_the_k_sum's_error_in_the_conductance_percent": 0.5}, "PBEsol": {"specific_resistance_fOhm_m2": 1.9, "conductance_per_fOhm_m2": 0.3753, "perfect_crystal's_ballistic_conductance_per_fOhm_m2": 1.31, "percent_of_channels_reflected": 71.4, "program's_estimate_of_the_k_sum's_error_in_the_conductance_percent": 0.7}, "LAK": {"specific_resistance_fOhm_m2": 2.25, "conductance_per_fOhm_m2": 0.3308, "perfect_crystal's_ballistic_conductance_per_fOhm_m2": 1.3, "percent_of_channels_reflected": 74.6, "program's_estimate_of_the_k_sum's_error_in_the_conductance_percent": 0.5}}, "clean_boundary's_specific_resistance_fOhm_m2": {"r²SCAN": 2.39, "PBEsol": 2.24, "LAK": 2.57}, "added_resistance_fOhm_m2": {"r²SCAN": -0.32, "PBEsol": -0.34, "LAK": -0.32}, "added_as_percent_of_the_clean": {"r²SCAN": -14, "PBEsol": -15, "LAK": -12}, "agreement": "All 3 methods with a value have it lower the resistance, by 12% to 15%.", "in_r²SCAN": {"guest's_neighbours_within_1.25_times_its_shortest_bonds_A": {"Ru": [2.05, 2.05, 2.08, 2.19], "Al": [2.33, 2.33]}, "widening_over_the_clean_boundary_A": 0.05, "grains'_slide_from_the_start_A": 0.18, "largest_change_in_a_distance_under_3.5_A_from_the_start_A": 0.06, "guest's_Bader_charge_e": -0.23}, "notes_on_the_results": {"doubts": ["In r²SCAN and PBEsol and LAK this cell or the clean one lacks the second, refined self-consistent run, so their difference is less sure.", "In the transmission's longer slab r²SCAN leaves a force of 0.11 eV/Å on a relaxed atom."]}}, {"guests_per_nm2": 3.55, "guests'_spacing_along_their_rows_and_between_those_A": [3.0, 9.4], "doubts": ["Some of these results are doubtful; see the notes after them."], "results": {"r²SCAN": {"specific_resistance_fOhm_m2": 2.06, "conductance_per_fOhm_m2": 0.3538, "perfect_crystal's_ballistic_conductance_per_fOhm_m2": 1.31, "percent_of_channels_reflected": 72.9, "program's_estimate_of_the_k_sum's_error_in_the_conductance_percent": 0.8}, "PBEsol": {"specific_resistance_fOhm_m2": 1.89, "conductance_per_fOhm_m2": 0.377, "perfect_crystal's_ballistic_conductance_per_fOhm_m2": 1.31, "percent_of_channels_reflected": 71.3, "program's_estimate_of_the_k_sum's_error_in_the_conductance_percent": 0.8}, "LAK": {"specific_resistance_fOhm_m2": 2.3, "conductance_per_fOhm_m2": 0.3255, "perfect_crystal's_ballistic_conductance_per_fOhm_m2": 1.3, "percent_of_channels_reflected": 75.0, "program's_estimate_of_the_k_sum's_error_in_the_conductance_percent": 0.8}}, "clean_boundary's_specific_resistance_fOhm_m2": {"r²SCAN": 2.39, "PBEsol": 2.24, "LAK": 2.57}, "added_resistance_fOhm_m2": {"r²SCAN": -0.33, "PBEsol": -0.35, "LAK": -0.27}, "added_as_percent_of_the_clean": {"r²SCAN": -14, "PBEsol": -16, "LAK": -10}, "agreement": "All 3 methods with a value have it lower the resistance, by 10% to 16%.", "in_r²SCAN": {"guest's_neighbours_within_1.25_times_its_shortest_bonds_A": {"Ru": [2.03, 2.06, 2.06, 2.09], "Al": [2.31, 2.31]}, "widening_over_the_clean_boundary_A": 0.2, "grains'_slide_from_the_start_A": 0.7, "largest_change_in_a_distance_under_3.5_A_from_the_start_A": 0.34, "guest's_Bader_charge_e": -0.23}, "notes_on_the_results": {"doubts": ["From its start at the searched site the grains slid by 0.7 Å, and neighbours' distances changed by up to 0.3 Å. So the boundary has changed its form, and the added resistance includes that.", "In r²SCAN and PBEsol and LAK this cell or the clean one lacks the second, refined self-consistent run, so their difference is less sure.", "In the transmission's longer slab r²SCAN leaves a force of 0.10 eV/Å on a relaxed atom."]}}], "the_boundary": {"about": "In r²SCAN, for the clean boundary in the periodic bicrystal. A bond joins unlike atoms within 3.23 Å. An atom is disturbed if its neighbours lie, as a root mean square, over a tenth of the shortest bond from their places in either grain.", "lattice_constants_A": [2.983, 2.983, 2.983], "energy_J_m2": 1.424, "excess_volume_A3_per_A2": 0.25, "repeat's_area_A2": 28.1, "the_boundary's_plane_is": "no mirror or glide plane", "disturbed_atoms_per_nm2": 42.6, "net_bonds_missing_per_nm2": 21.3, "shortest_distances_A": {"bicrystal": {"Al–Al": 2.65, "Al–Ru": 2.41, "Ru–Ru": 2.57}, "bulk": {"Al–Al": 2.98, "Al–Ru": 2.58, "Ru–Ru": 2.98}}}, "structure_at_3.55_guests_per_nm2": {"guest's_place_among_the_atoms_between_counted_from_0": 20, "repeat_in_the_plane_A": [[2.983, 0.0, 0.0], [0.0, 9.4332, 0.0]], "lower_crystal": {"fills_the_heights_below_A": 3.122, "vectors_A": [[2.983, 0.0, 0.0], [0.0, 9.4332, 0.0], [0.0, -2.83, 0.9433]], "atoms_A": [["Ru", -1.49, 6.694, 4.537], ["Al", 0.001, 5.751, 6.423]]}, "atoms_between_A": [["Al", 0.001, 4.797, 3.598], ["Ru", 1.493, 0.09, 3.595], ["Al", 0.001, 1.962, 4.554], ["Ru", 1.493, 6.706, 4.501], ["Al", 0.001, 8.581, 5.495], ["Ru", 1.493, 3.847, 5.493], ["Al", 0.001, 5.805, 6.337], ["Ru", 1.493, 1.018, 6.471], ["Al", 0.001, 2.852, 7.402], ["Ru", 1.493, 7.642, 7.39], ["Ru", 1.493, 4.84, 8.163], ["Al", 0.001, 0.09, 8.377], ["Al", 0.001, 6.622, 9.269], ["Ru", 1.493, 1.972, 9.439], ["Al", 0.001, 3.994, 9.868], ["Ru", 1.493, 8.432, 10.232], ["Al", 0.001, 0.687, 11.2], ["Ru", 1.493, 5.551, 11.287], ["Al", 0.001, 7.481, 11.994], ["Ru", 0.001, 2.984, 12.008], ["B", 1.493, 1.706, 12.633], ["Ru", 1.493, 9.226, 13.311], ["Al", 0.001, 4.944, 13.492], ["Ru", 1.493, 2.891, 14.353], ["Al", 0.001, 7.666, 14.681], ["Al", 0.001, 1.01, 15.294], ["Ru", 1.493, 5.767, 15.342], ["Al", 0.001, 3.889, 16.305], ["Ru", 1.493, 8.654, 16.361], ["Ru", 1.492, 2.014, 17.19], ["Al", 0.001, 6.734, 17.283], ["Ru", 1.493, 4.851, 18.193], ["Al", 0.001, 0.168, 18.231], ["Al", 0.001, 2.958, 19.104], ["Ru", 1.493, 7.691, 19.151], ["Al", 0.001, 5.794, 20.081], ["Ru", 1.493, 1.096, 20.093], ["Al", 0.001, 8.636, 21.03], ["Ru", 1.493, 3.906, 21.024]], "upper_crystal": {"fills_the_heights_above_A": 21.497, "vectors_A": [[-2.983, 0.0, 0.0], [0.0, -9.4332, 0.0], [0.0, 2.83, 0.9433]], "atoms_A": [["Ru", 1.493, 2.028, 17.253], ["Al", 0.001, 2.972, 19.139]]}}, "notes_on_the_results": {"doubts": ["The values here are those of the lone guest's site."]}, "run_times": ["r²SCAN relaxation between two leads, in our DFT code (66 atoms): 15 s on one H200.", "r²SCAN relaxation of a bicrystal and its third vector, in our DFT code (157 atoms): 283 s on 32 vCPUs (AMD EPYC 9755).", "r²SCAN relaxation of a bicrystal and its third vector, in our DFT code (156 atoms): 15 s on one H200.", "r²SCAN relaxation between two leads, in our DFT code, 2 runs (67 to 199 atoms): 119 to 380 s each on 32 vCPUs (AMD EPYC 9755).", "r²SCAN transmission in our DFT code, 2 runs (102 to 307 atoms): 42 to 172 s each on one H100.", "PBEsol transmission in our DFT code (307 atoms): 160 s on one H100.", "LAK transmission in our DFT code (307 atoms): 209 s on one H100.", "PBEsol transmission in our DFT code, 2 runs (102 to 103 atoms): 696 to 1,076 s each on 32 vCPUs (AMD EPYC 9755, Intel Xeon).", "LAK transmission in our DFT code, 2 runs (102 to 103 atoms): 796 to 1,128 s each on 32 vCPUs (AMD EPYC, Intel Xeon).", "r²SCAN relaxation of a bicrystal and its third vector, in our DFT code, 2 runs (52 to 53 atoms): 48 to 62 s each on 16 vCPUs (AMD EPYC).", "r²SCAN transmission in our DFT code (103 atoms): 1,041 s on 32 vCPUs (AMD EPYC 9755)."]}